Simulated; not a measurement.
{"formula": "Mg3Au12Ga", "space_group": "P4/mmm", "property": "Bader charges", "method": {"name": "r²SCAN, with Bader's analysis of the density", "program": "our DFT code", "known_error": "In our tests on over 100 crystals, our DFT code's and VASP's mean charges of an element differed by 0.01 e in the median, and by about 0.3 e at most, in perchlorates, where our DFT code's match a calculation with all the electrons."}, "notes": ["Sites are numbered by element in the order of the structure's list, and are given only where an element's atoms differ by 0.05 e or more.", "A Bader charge is not an oxidation state: in a salt it's usually smaller, and in an alloy it also counts how the atoms share the space.", "Our own script averages the atoms' charges, and gives any maximum of the density on a bond between two like atoms of a non-metal or metalloid to those atoms.", "Electrons between the atoms, as in an electride, count as an atom's unless the density has a maximum there.", "The values leave out spin–orbit coupling."], "structure": {"cell": {"a": 4.112, "c": 16.351}, "sites": [["Mg", "1a", 0, 0, 0], ["Mg", "2g", 0, 0, 0.2504], ["Au", "1c", 0.5, 0.5, 0], ["Au", "1d", 0.5, 0.5, 0.5], ["Au", "2h", 0.5, 0.5, 0.2503], ["Au", "4i", 0, 0.5, 0.1251], ["Au", "4i", 0, 0.5, 0.375], ["Ga", "1b", 0, 0, 0.5]], "relaxed_in": "r²SCAN", "starting_structure": "a calculated one from the Alexandria database"}, "values": {"mean_charges_e": {"Mg": 1.65, "Au": -0.47, "Ga": 0.67}, "charges_of_unlike_sites_e": {"Au1": -0.54, "Au2": -0.25, "Au3": -0.53, "Au4": -0.55, "Au5": -0.39}, "mean_basin_volumes_Å3": {"Mg": 5.6, "Au": 20.5, "Ga": 13.3}}, "ground_state": {"method": "r²SCAN", "program": "our DFT code", "energy_above_hull_meV_per_atom": 43, "magnetic_order": "none"}, "run_times": {"this_property": ["Our DFT code, r²SCAN single point with Bader charges (16 atoms, 768 k-points): 38 s on 16 vCPUs (Intel Xeon)."]}}